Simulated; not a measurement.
{"formula": "ZrAu2Al2", "space_group": "P4/nmm", "property": "electric field gradients and quadrupole couplings", "method": {"name": "r²SCAN", "program": "dft", "known_error": "These runs use's own PAW data, which differ from the ground state's."}, "notes": ["The gradients are for atoms at rest. Vzz is the tensor's principal value of largest size. A coupling is the size of eQVzz/h, for the isotope's tabulated quadrupole moment Q (Stone, IAEA, INDC(NDS)-0833, 2021). A site's number counts its element's sites in the structure's order.", "Spin–orbit coupling is left out, which can move the gradients at and beside Au. In our tests it moved some heavy elements' by next to nothing, and Bi's in Bi₂Se₃ by over half."], "caution": "Some of these results are doubtful; see the notes after them.", "values": {"sites": {"Zr": {"Vzz_1e21_V_per_m2": 6.02, "asymmetry": 0.0, "isotope": "91Zr", "quadrupole_coupling_size_MHz": 25.6, "highest_NQR_line_MHz": 7.68}, "Au1": {"Vzz_1e21_V_per_m2": -10.8, "asymmetry": 0.0, "Vzz_axis": "along c", "isotope": "197Au", "quadrupole_coupling_size_MHz": 143, "highest_NQR_line_MHz": 71.4}, "Au2": {"Vzz_1e21_V_per_m2": 4.69, "asymmetry": 0.0, "Vzz_axis": "along c (towards a neighbouring Al)", "isotope": "197Au", "quadrupole_coupling_size_MHz": 62.1, "highest_NQR_line_MHz": 31.0}, "Al1": {"Vzz_1e21_V_per_m2": -0.24, "asymmetry": 0.0, "isotope": "27Al", "quadrupole_coupling_size_MHz": 0.859, "highest_NQR_line_MHz": 0.258}, "Al2": {"Vzz_1e21_V_per_m2": -0.57, "asymmetry": 0.0, "isotope": "27Al", "quadrupole_coupling_size_MHz": 2.03, "highest_NQR_line_MHz": 0.609}}}, "structure": {"origin_choice": 2, "cell": {"a": 4.102, "c": 10.784}, "sites": [["Zr", "2c", 0.25, 0.25, 0.2448], ["Au", "2a", 0.75, 0.25, 0], ["Au", "2c", 0.25, 0.25, 0.6395], ["Al", "2b", 0.75, 0.25, 0.5], ["Al", "2c", 0.25, 0.25, 0.8612]], "relaxed_in": "r²SCAN", "starting_structure": "a calculated one from the Alexandria database"}, "ground_state": {"method": "r²SCAN", "program": "dft", "energy_above_hull_meV_per_atom": 53, "magnetic_order": "none"}, "notes_on_the_results": {"notes": ["By Löwdin's projections in the DFT code, Au1's d orbitals hold 9.59 electrons, and dxy + dx²−y² − (dxz + dyz)/2 − dz² is +0.03, with z along the axis of Vzz; Au2's d orbitals hold 9.52 electrons, and dxy + dx²−y² − (dxz + dyz)/2 − dz² is +0.02, with z along the axis of Vzz. These counts move charge from anions to cations, so they compare only between sites with like neighbours, and to about 0.03 electron. A positive imbalance makes Vzz more positive, but uneven p orbitals, which aren't counted, often outweigh it.", "The gradient at Au1 and Au2 is less sure than the known error says. Those of linear gold(I) were 11 to 38% too small, and those of square-planar gold(III) up to 1.9 mm/s off, most of all where the measured one is near zero.", "At Zr, Al1 and Al2, a coarser mesh of k-points may change the gradient by up to a quarter, or by 0.04 × 10²¹ V/m² where it is small."]}, "run_times": {"this_property": ["r²SCAN single point with electric field gradients (10 atoms, 2,250 k-points): 2.2 min on 4 vCPUs (Intel Xeon).", "r²SCAN single point with electric field gradients on a coarser k-mesh as a check (10 atoms, 968 k-points): 32 s on 4 vCPUs (Intel Xeon).", "r²SCAN single point (10 atoms, 486 k-points): 21 s on 4 vCPUs (AMD EPYC).", "Together these used 12 vCPU-minutes."]}}